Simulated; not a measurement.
{"formula": "KLiYF5", "space_group": "P2_1/c", "property": "point defect", "of": {"defect": "F vacancy", "site": ["F", "4e", 0.044, 0.5095, 0.8249]}, "method": {"name": "HSE06 supercell at one k-point, with the atoms held where r²SCAN left them after a search in PBEsol, and corrected for its size", "program": "VASP 6.6.1, with our DFT code for the band gap and the permittivities, and pydefect 0.10.1 for the correction", "known_error": "Seven anion vacancies' levels were 0.5 eV from measured ones on average."}, "notes": ["The remaining notes are on the crystal's structure and ground state.", "The gap of a halide in r²SCAN is typically 25 to 35% too narrow, by our tests."], "caution": "Some of these results are doubtful; see the notes after them.", "structure": {"cell": {"a": 6.447, "b": 11.697, "c": 6.269, "beta": 113.58}, "sites": [["K", "4e", 0.0551, 0.1508, 0.0408], ["Li", "4e", 0.4394, 0.745, 0.5391], ["Y", "4e", 0.3176, 0.5026, 0.18], ["F", "4e", 0.044, 0.5095, 0.8249], ["F", "4e", 0.276, 0.6966, 0.2218], ["F", "4e", 0.2908, 0.175, 0.7834], ["F", "4e", 0.3345, 0.5331, 0.549], ["F", "4e", 0.4619, 0.1058, 0.4627]], "relaxed_in": "r²SCAN", "starting_structure": "a measured one from the Crystallography Open Database"}, "values": {"host_band_gap_eV": 9.56, "stable_charges": [1, 0, -1], "transition_levels": [{"charges": "+1/0", "above_valence_band_eV": 7.56, "below_conduction_band_eV": 2.0}, {"charges": "0/-1", "above_valence_band_eV": 8.76, "below_conduction_band_eV": 0.81}]}, "ground_state": {"method": "r²SCAN", "program": "our DFT code", "energy_above_hull_meV_per_atom": 0, "magnetic_order": "none"}, "notes_on_the_results": {"notes": ["Charges from +1 to −1 were calculated, in a supercell of 96 atoms whose images lie 10.6 Å apart. There, at one mean-value k-point, away from Γ, VASP relaxed nine defect structures with PBEsol, and then, with r²SCAN, the best at each charge that the defect held. A relaxation stops, often at its first step in the second functional, once it is predicted to gain under 4 meV more in the first or 8 meV in the second, and that gain is counted. One that runs out of steps may have up to 50 meV left. The size correction (after Kumagai and Oba) uses a static permittivity of 6.5 to 6.7 by axis. Of three sites it is on the one that is lowest at a charge of +1, by 0.09 and 0.14 eV in PBEsol. Its other charges were started only there, and on another site its levels may differ. Of the five sites that F has, only three were calculated.", "VASP then ran HSE06 on three of the defect's structures and on the perfect cell, with the atoms held. Those are the states that were stable in r²SCAN or might become so, and the hybrid hasn't tested any other charge. The valence-band top is the perfect cell's highest level, moved by r²SCAN's step from its k-point to the true top, and the gap of 9.6 eV is HSE06's by our DFT code.", "As the Fermi level rises through the gap, the defect's charge goes from +1 to 0, then −1. (+1/0) lies 7.56 eV above the valence-band top and 2.00 eV below the conduction-band bottom. (0/−1) lies 8.76 eV above the valence-band top and 0.81 eV below the conduction-band bottom.", "Counting from the valence-band top, the study from r²SCAN's energies, in the same gap, has (+1/0) at 7.37 eV; (0/−1) at 8.71 eV.", "At a charge of +1, its 2 nearest Y (at first 2.22 to 2.32 Å away) move about 0.25 Å outwards, its 2 nearest F (at first 2.49 to 2.67 Å away) move by 0.1 to 0.9 Å inwards, and its 2 nearest K (at first 2.61 to 2.69 Å away) move about 0.05 Å outwards. At a charge of 0, with one unpaired electron and 69% of the atoms' spin on two Y, its 2 nearest Y (at first 2.22 to 2.32 Å away) move by under 0.05 Å on average, its 2 nearest F (at first 2.49 to 2.67 Å away) move about 0.05 Å inwards, and its 2 nearest K (at first 2.61 to 2.69 Å away) move by under 0.05 Å on average. At a charge of −1, its 2 nearest Y (at first 2.22 to 2.32 Å away) move about 0.1 Å inwards, its 2 nearest F (at first 2.49 to 2.67 Å away) move about 0.05 Å outwards, and its 2 nearest K (at first 2.61 to 2.69 Å away) move about 0.05 Å inwards.", "In the study in r²SCAN, the last electron at a charge of −1 is bound hardly more deeply, if at all, than one that traps itself in the perfect crystal, which gains 0.84 eV with its self-interaction avoided. So it may belong or pass to the host, and that charge may not be stable. HSE06 often makes so wide a gap too narrow, by a few tenths of an eV or, in the widest, by over 2 eV, so levels may lie further from one edge or both than is given, and one just inside the true gap may be missed."]}, "run_times": {"this_property": ["Our DFT code, r²SCAN single point (32 atoms, 24 k-points): 24 s on 4 vCPUs (Intel Xeon).", "Our DFT code, HSE06 single point with band energies (32 atoms, 12 k-points, bands at 3 k-points): 2.0 min on 16 vCPUs (Intel Xeon).", "Our DFT code, r²SCAN single point with band energies (32 atoms, 48 k-points, bands at 4 k-points): 14 s on 16 vCPUs (Intel Xeon).", "Our DFT code, r²SCAN DFPT Γ-point phonons, permittivity and Born charges with their ground state (32 atoms, 24 k-points, further k-points of its own for the field's response): 87 s on 16 vCPUs (AMD EPYC).", "pydefect, finite-size charge corrections, 10 runs: 2 to 4 s each on 4 vCPUs, summing to 23 s.", "Its runs, timed or not, include those on the perfect crystal, and the semilocal search for the defect's structures."]}}